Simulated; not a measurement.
{"material": "amorphous Si₀.₆La₀.₄O₁.₃₁N₀.₃₃ on Si", "family": "amorphous insulators on silicon, germanium and other cubic channels", "design": {"channel": "Si", "host": "Si", "guest": "La", "share": 0.4, "nitrogen": 0.2}, "what": "one periodic stack of amorphous Si₀.₆La₀.₄O₁.₃₁N₀.₃₃ and Si(001), with two interfaces", "formula": "La18N18O70Si115", "method": "A stack is periodic, with two abrupt interfaces on Si(001), and has no native oxide, interlayer, hydrogen or fixed charge. The insulator has just enough extra anions to take the electrons of the faces' cut bonds. The insulator was melted and quenched between the faces by the learned potential PET-MAD, with every mass set to 25 u, under restraints that keep the channel whole, its back bonds free of anions, the anions apart and the film unpolarised. Then r²SCAN relaxed it for up to about eight steps at one k-point, with the channel's inner planes held, and lined up the two sides by the potentials at their atoms. The insulator's edges are medians over 6 cells of the glass alone, which PET-MAD quenched and r²SCAN relaxed. They are from PBE0 with 1/ε∞ of exact exchange, in one snapshot of PET-MAD's zero-point and 300 K vibrations. The channel's edges are HSE06's at r²SCAN's lattice, with the valence edge raised as spin–orbit coupling raises r²SCAN's. The code is our DFT code, but for the channel's lattice and spin–orbit shift and the glass's ε∞, which are VASP's.", "check_against_measurements": {"summary": "This method failed its check, against internal photoemission from one group on 12 channels and photoemission from seven groups on silicon. Between channels, a change in the insulator's conduction edge over the channel's valence edge was 0.68 eV off (root mean square), where 0.5 was allowed and predicting no change gives 0.70. A change of insulator was 0.69 eV off for electrons, against 0.64, and 0.87 for holes, against 0.92. Without silica, both were about twice as far off as predicting no change. Against internal photoemission, the conduction edges of insulators other than silica lay 0.5 eV too low on silicon, on average, and 0.5 eV too high on germanium. Barriers for holes were 0.7 eV too high on average, and Al₂O₃'s and HfO₂'s on silicon 0.9 to 2.3 eV too high. Nine of the alloy channels weren't compared, SiGe among them. The channel's gap, which the barrier for electrons subtracts, is unchecked, as are the density, the permittivity and the bonds.", "properties": {}}, "caveats": ["The potential feels no long-range field, and it sets where the ions near the interface end up, and so the interface's dipole. Melting eight pairs again in r²SCAN moved their mean barriers by up to 0.7 eV, and the standard errors leave that out.", "A stack has a gap if r²SCAN gives it over 0.3 eV at its one k-point. The others are averaged in, and the mean is unsound if they are the majority.", "By our own rule, a cell is partly crystallised if its cations' strongest Bragg peak is over half a perfect crystal's. Glassy ones have 0.15 to 0.4 of it, and some lie between.", "The hybrid's gaps of these glasses can miss those of real films by about 2 eV either way. Silica's is 9.9 eV against a measured 8.9 (Afanas'ev and Stesmans, 2000)."], "against_photoemission": "This very pair wasn't compared. In the check's Si₀.₅₇Hf₀.₄₃O₁.₂₆N₀.₄₉ on Si, the insulator's conduction edge over the channel's valence edge is 0.38 eV above one group's measured value, and the barrier for holes is 0.60 eV above one group's measured value. Nitrogen moves the valence edge, and this design may miss by another amount.", "this_stack": {"electron_barrier_ev": 2.062, "hole_barrier_ev": 2.735, "r2scan_gap_at_one_k_point_ev": 0.389}, "mean_of_all_stacks": {"electron_barrier_ev": 2.025, "hole_barrier_ev": 2.772, "percent_with_a_gap": 70.0}, "partly_crystallised": false, "strongest_bragg_peak_of_the_cations": 0.191, "mean_atom_of_the_channel_faces": {"bonds_to_insulator_anions": 1.875, "bonds_to_insulator_cations": 0.062, "bonds_along_the_face": 0.125, "share_with_under_four_bonds": 0.0}, "largest_force_left_ev_angstrom": 0.097, "quench_ps": 13.8, "structure_from_learned_potential": {"lattice_angstrom": [[10.88, 0.0, 0.0], [0.0, 10.88, 0.0], [0.0, 0.0, 31.402]], "sites_fractional": [["Si", 0.9774, 0.9711, 0.4313], ["Si", 0.2938, 0.2896, 0.4285], ["Si", 0.97, 0.4625, 0.4361], ["Si", 0.2662, 0.7629, 0.4285], ["Si", 0.4641, 0.985, 0.4355], ["Si", 0.7665, 0.2548, 0.4339], ["Si", 0.4456, 0.455, 0.4326], ["Si", 0.7734, 0.7683, 0.4344], ["Si", 0.1234, 0.3738, 0.3915], ["Si", 0.3729, 0.1261, 0.3872], ["Si", 0.1205, 0.8687, 0.3876], ["Si", 0.376, 0.6186, 0.3887], ["Si", 0.6175, 0.3684, 0.3931], ["Si", 0.8746, 0.1194, 0.3882], ["Si", 0.6205, 0.8745, 0.3941], ["Si", 0.8762, 0.62, 0.3919], ["Si", 0.0006, 0.2478, 0.347], ["Si", 0.2453, 0.9989, 0.3459], ["Si", 0.9961, 0.743, 0.346], ["Si", 0.2453, 0.4985, 0.3464], ["Si", 0.5013, 0.2487, 0.3457], ["Si", 0.7442, 0.9965, 0.3474], ["Si", 0.502, 0.7489, 0.3475], ["Si", 0.7447, 0.4974, 0.3492], ["Si", 0.125, 0.125, 0.3032], ["Si", 0.375, 0.375, 0.3032], ["Si", 0.125, 0.625, 0.3032], ["Si", 0.375, 0.875, 0.3032], ["Si", 0.625, 0.125, 0.3032], ["Si", 0.875, 0.375, 0.3032], ["Si", 0.625, 0.625, 0.3032], ["Si", 0.875, 0.875, 0.3032], ["Si", 0.0, 0.0, 0.2598], ["Si", 0.25, 0.25, 0.2598], ["Si", 0.0, 0.5, 0.2598], ["Si", 0.25, 0.75, 0.2598], ["Si", 0.5, 0.0, 0.2598], ["Si", 0.75, 0.25, 0.2598], ["Si", 0.5, 0.5, 0.2598], ["Si", 0.75, 0.75, 0.2598], ["Si", 0.125, 0.375, 0.2165], ["Si", 0.375, 0.125, 0.2165], ["Si", 0.125, 0.875, 0.2165], ["Si", 0.375, 0.625, 0.2165], ["Si", 0.625, 0.375, 0.2165], ["Si", 0.875, 0.125, 0.2165], ["Si", 0.625, 0.875, 0.2165], ["Si", 0.875, 0.625, 0.2165], ["Si", 0.0, 0.25, 0.1732], ["Si", 0.25, 0.0, 0.1732], ["Si", 0.0, 0.75, 0.1732], ["Si", 0.25, 0.5, 0.1732], ["Si", 0.5, 0.25, 0.1732], ["Si", 0.75, 0.0, 0.1732], ["Si", 0.5, 0.75, 0.1732], ["Si", 0.75, 0.5, 0.1732], ["Si", 0.125, 0.125, 0.1299], ["Si", 0.375, 0.375, 0.1299], ["Si", 0.125, 0.625, 0.1299], ["Si", 0.375, 0.875, 0.1299], ["Si", 0.625, 0.125, 0.1299], ["Si", 0.875, 0.375, 0.1299], ["Si", 0.625, 0.625, 0.1299], ["Si", 0.875, 0.875, 0.1299], ["Si", 0.997, 0.0013, 0.0851], ["Si", 0.2546, 0.2479, 0.0855], ["Si", 0.0047, 0.4957, 0.0842], ["Si", 0.2516, 0.7549, 0.0853], ["Si", 0.5055, 0.9914, 0.0872], ["Si", 0.7529, 0.2538, 0.0854], ["Si", 0.4995, 0.502, 0.0856], ["Si", 0.7601, 0.7468, 0.0862], ["Si", 0.1401, 0.3783, 0.0395], ["Si", 0.3794, 0.1124, 0.0446], ["Si", 0.1232, 0.8781, 0.0412], ["Si", 0.3899, 0.6416, 0.0416], ["Si", 0.6241, 0.3768, 0.0418], ["Si", 0.882, 0.1355, 0.0406], ["Si", 0.6476, 0.8822, 0.0437], ["Si", 0.8837, 0.6255, 0.0396], ["Si", 0.0346, 0.2307, 0.9962], ["Si", 0.2372, 0.0139, 0.9979], ["Si", 0.0311, 0.7307, 0.995], ["Si", 0.2576, 0.5284, 0.9984], ["Si", 0.5187, 0.2209, 0.0029], ["Si", 0.7387, 0.0326, 0.9974], ["Si", 0.5501, 0.7439, 0.9993], ["Si", 0.737, 0.5167, 0.9989], ["O", 0.2988, 0.923, 0.9609], ["N", 0.9996, 0.2747, 0.9431], ["O", 0.8068, 0.9939, 0.6399], ["O", 0.3042, 0.5763, 0.8319], ["N", 0.0464, 0.0653, 0.6597], ["O", 0.1812, 0.8083, 0.5613], ["O", 0.3783, 0.7369, 0.9081], ["La", 0.8316, 0.0205, 0.5164], ["Si", 0.5451, 0.4894, 0.7406], ["N", 0.9399, 0.5465, 0.7204], ["Si", 0.895, 0.3788, 0.9239], ["O", 0.1415, 0.0769, 0.8924], ["La", 0.3025, 0.6248, 0.5311], ["O", 0.6526, 0.1966, 0.689], ["O", 0.6189, 0.3805, 0.5667], ["N", 0.8643, 0.8825, 0.4523], ["La", 0.6765, 0.8239, 0.8088], ["O", 0.9028, 0.1898, 0.6019], ["O", 0.4706, 0.3868, 0.8984], ["Si", 0.8053, 0.6098, 0.7356], ["Si", 0.374, 0.1125, 0.6086], ["La", 0.981, 0.7563, 0.5855], ["Si", 0.5726, 0.5155, 0.5805], ["Si", 0.0172, 0.271, 0.5798], ["O", 0.7353, 0.6676, 0.6926], ["O", 0.6395, 0.9159, 0.7355], ["O", 0.1367, 0.2804, 0.7041], ["Si", 0.9352, 0.0665, 0.8042], ["O", 0.2217, 0.6996, 0.4716], ["O", 0.4027, 0.2159, 0.5732], ["O", 0.9485, 0.3821, 0.5557], ["O", 0.6615, 0.0832, 0.5583], ["N", 0.424, 0.5312, 0.77], ["O", 0.615, 0.62, 0.5454], ["La", 0.2627, 0.1682, 0.7722], ["Si", 0.9867, 0.5083, 0.5311], ["La", 0.1368, 0.8133, 0.7955], ["Si", 0.7282, 0.4432, 0.8072], ["La", 0.6462, 0.131, 0.7654], ["O", 0.445, 0.1292, 0.7228], ["O", 0.8023, 0.4406, 0.9595], ["O", 0.2262, 0.9914, 0.7196], ["O", 0.0296, 0.6694, 0.8472], ["N", 0.7707, 0.821, 0.549], ["N", 0.6923, 0.5172, 0.7585], ["Si", 0.1301, 0.2063, 0.66], ["Si", 0.9342, 0.0473, 0.6208], ["N", 0.4072, 0.9872, 0.8883], ["La", 0.6638, 0.2133, 0.6141], ["N", 0.616, 0.4486, 0.8429], ["N", 0.3289, 0.5035, 0.9514], ["O", 0.7157, 0.6894, 0.4747], ["O", 0.0984, 0.5693, 0.558], ["Si", 0.7587, 0.2281, 0.8507], ["Si", 0.7408, 0.6859, 0.526], ["La", 0.2216, 0.0692, 0.5103], ["O", 0.4558, 0.3112, 0.6566], ["O", 0.3543, 0.7721, 0.7731], ["N", 0.3982, 0.3116, 0.8187], ["O", 0.0406, 0.0348, 0.4732], ["Si", 0.5184, 0.3271, 0.8525], ["N", 0.2567, 0.8686, 0.6456], ["O", 0.9753, 0.9726, 0.5789], ["O", 0.5195, 0.6974, 0.8304], ["Si", 0.3548, 0.3596, 0.9324], ["O", 0.846, 0.1046, 0.8459], ["Si", 0.9044, 0.5996, 0.86], ["O", 0.4696, 0.0487, 0.4819], ["O", 0.5191, 0.5572, 0.6939], ["O", 0.6579, 0.9392, 0.8737], ["Si", 0.544, 0.0297, 0.8606], ["O", 0.7946, 0.6953, 0.8724], ["La", 0.5196, 0.2503, 0.51], ["O", 0.9639, 0.7268, 0.6568], ["Si", 0.4046, 0.6589, 0.801], ["Si", 0.0376, 0.6526, 0.6956], ["La", 0.4384, 0.8971, 0.7104], ["O", 0.6375, 0.6246, 0.9779], ["O", 0.4991, 0.0567, 0.6304], ["O", 0.8655, 0.5983, 0.5359], ["O", 0.8049, 0.9764, 0.9561], ["O", 0.9735, 0.9312, 0.821], ["O", 0.6455, 0.5614, 0.6238], ["Si", 0.4049, 0.8727, 0.9282], ["Si", 0.1411, 0.1977, 0.9254], ["O", 0.4488, 0.4711, 0.4844], ["Si", 0.3283, 0.4413, 0.8027], ["O", 0.0965, 0.1908, 0.5487], ["O", 0.1597, 0.5817, 0.6767], ["O", 0.5291, 0.342, 0.7354], ["O", 0.0011, 0.7683, 0.9458], ["La", 0.1811, 0.6477, 0.9052], ["O", 0.4303, 0.271, 0.9657], ["N", 0.2379, 0.299, 0.9073], ["O", 0.626, 0.1279, 0.9838], ["O", 0.3245, 0.9988, 0.5762], ["O", 0.8472, 0.043, 0.7625], ["O", 0.0397, 0.1647, 0.7912], ["O", 0.0986, 0.3115, 0.6226], ["O", 0.7071, 0.1794, 0.4739], ["O", 0.2918, 0.2461, 0.4785], ["La", 0.8952, 0.9029, 0.8991], ["O", 0.0327, 0.5044, 0.4822], ["O", 0.8219, 0.7358, 0.7631], ["O", 0.8082, 0.3059, 0.8907], ["N", 0.1448, 0.1267, 0.976], ["O", 0.9494, 0.5004, 0.8977], ["O", 0.1886, 0.8504, 0.8742], ["O", 0.1991, 0.3989, 0.7817], ["La", 0.9977, 0.3703, 0.7625], ["O", 0.8599, 0.5155, 0.8191], ["Si", 0.2484, 0.9874, 0.8696], ["La", 0.2985, 0.4581, 0.6489], ["La", 0.5945, 0.8884, 0.5888], ["Si", 0.6125, 0.6438, 0.6652], ["O", 0.3589, 0.8767, 0.4425], ["N", 0.2625, 0.1309, 0.6465], ["La", 0.5507, 0.5967, 0.8991], ["Si", 0.2878, 0.8572, 0.5934], ["O", 0.0611, 0.7678, 0.7284], ["O", 0.5273, 0.9991, 0.8093], ["O", 0.4234, 0.5182, 0.5895], ["O", 0.526, 0.8334, 0.957], ["O", 0.1431, 0.6279, 0.9846], ["N", 0.6019, 0.1867, 0.857], ["O", 0.5535, 0.7754, 0.6553], ["La", 0.8494, 0.8879, 0.7073], ["Si", 0.5116, 0.2409, 0.6967], ["N", 0.864, 0.362, 0.4481], ["Si", 0.1961, 0.9931, 0.6687], ["O", 0.2479, 0.0101, 0.8185], ["N", 0.7784, 0.2953, 0.801], ["O", 0.4056, 0.777, 0.5769]]}, "structure_after_r2scan": {"lattice_angstrom": [[10.88, 0.0, 0.0], [0.0, 10.88, 0.0], [0.0, 0.0, 31.402]], "sites_fractional": [["Si", 0.9671, 0.9734, 0.4328], ["Si", 0.2954, 0.2856, 0.4303], ["Si", 0.974, 0.4656, 0.4386], ["Si", 0.2616, 0.763, 0.4274], ["Si", 0.4622, 0.9791, 0.4367], ["Si", 0.7648, 0.257, 0.4362], ["Si", 0.4441, 0.4523, 0.4329], ["Si", 0.7715, 0.7635, 0.4364], ["Si", 0.1252, 0.3717, 0.3929], ["Si", 0.374, 0.1239, 0.3881], ["Si", 0.1161, 0.8745, 0.3882], ["Si", 0.3755, 0.6179, 0.3881], ["Si", 0.6178, 0.3718, 0.3931], ["Si", 0.87, 0.1205, 0.3883], ["Si", 0.6191, 0.8704, 0.3949], ["Si", 0.8773, 0.6203, 0.3928], ["Si", 0.9998, 0.248, 0.3482], ["Si", 0.2454, 0.9996, 0.3465], ["Si", 0.9961, 0.7441, 0.3466], ["Si", 0.2444, 0.497, 0.3467], ["Si", 0.5018, 0.2484, 0.3464], ["Si", 0.742, 0.9951, 0.3479], ["Si", 0.5016, 0.7483, 0.3477], ["Si", 0.747, 0.4982, 0.3496], ["Si", 0.125, 0.125, 0.3032], ["Si", 0.375, 0.375, 0.3032], ["Si", 0.125, 0.625, 0.3032], ["Si", 0.375, 0.875, 0.3032], ["Si", 0.625, 0.125, 0.3032], ["Si", 0.875, 0.375, 0.3032], ["Si", 0.625, 0.625, 0.3032], ["Si", 0.875, 0.875, 0.3032], ["Si", 0.0, 0.0, 0.2598], ["Si", 0.25, 0.25, 0.2598], ["Si", 0.0, 0.5, 0.2598], ["Si", 0.25, 0.75, 0.2598], ["Si", 0.5, 0.0, 0.2598], ["Si", 0.75, 0.25, 0.2598], ["Si", 0.5, 0.5, 0.2598], ["Si", 0.75, 0.75, 0.2598], ["Si", 0.125, 0.375, 0.2165], ["Si", 0.375, 0.125, 0.2165], ["Si", 0.125, 0.875, 0.2165], ["Si", 0.375, 0.625, 0.2165], ["Si", 0.625, 0.375, 0.2165], ["Si", 0.875, 0.125, 0.2165], ["Si", 0.625, 0.875, 0.2165], ["Si", 0.875, 0.625, 0.2165], ["Si", 0.0, 0.25, 0.1732], ["Si", 0.25, 0.0, 0.1732], ["Si", 0.0, 0.75, 0.1732], ["Si", 0.25, 0.5, 0.1732], ["Si", 0.5, 0.25, 0.1732], ["Si", 0.75, 0.0, 0.1732], ["Si", 0.5, 0.75, 0.1732], ["Si", 0.75, 0.5, 0.1732], ["Si", 0.125, 0.125, 0.1299], ["Si", 0.375, 0.375, 0.1299], ["Si", 0.125, 0.625, 0.1299], ["Si", 0.375, 0.875, 0.1299], ["Si", 0.625, 0.125, 0.1299], ["Si", 0.875, 0.375, 0.1299], ["Si", 0.625, 0.625, 0.1299], ["Si", 0.875, 0.875, 0.1299], ["Si", 0.9946, 0.003, 0.0861], ["Si", 0.2519, 0.2491, 0.0861], ["Si", 0.0021, 0.4973, 0.0851], ["Si", 0.2502, 0.755, 0.0859], ["Si", 0.5026, 0.9935, 0.0876], ["Si", 0.7503, 0.2551, 0.0862], ["Si", 0.4973, 0.5036, 0.0862], ["Si", 0.757, 0.7486, 0.087], ["Si", 0.1341, 0.3785, 0.0407], ["Si", 0.3744, 0.1131, 0.0454], ["Si", 0.1185, 0.8781, 0.0429], ["Si", 0.3843, 0.6396, 0.0418], ["Si", 0.62, 0.3768, 0.043], ["Si", 0.8769, 0.1354, 0.0417], ["Si", 0.6423, 0.8821, 0.0448], ["Si", 0.8785, 0.6263, 0.041], ["Si", 0.0279, 0.2319, 0.9982], ["Si", 0.2306, 0.0133, 0.0001], ["Si", 0.0233, 0.7326, 0.9972], ["Si", 0.2467, 0.5284, 0.9999], ["Si", 0.5131, 0.2228, 0.0045], ["Si", 0.7327, 0.0327, 0.9991], ["Si", 0.5435, 0.7438, 0.0008], ["Si", 0.732, 0.5172, 0.0009], ["O", 0.2905, 0.9211, 0.9635], ["N", 0.9931, 0.2764, 0.9452], ["O", 0.7796, 0.015, 0.6449], ["O", 0.2868, 0.5778, 0.8352], ["N", 0.0227, 0.064, 0.6626], ["O", 0.1543, 0.8445, 0.547], ["O", 0.3688, 0.7349, 0.9113], ["La", 0.8161, 0.0139, 0.5188], ["Si", 0.5209, 0.4915, 0.742], ["N", 0.9136, 0.5441, 0.721], ["Si", 0.886, 0.3773, 0.9253], ["O", 0.1247, 0.0675, 0.896], ["La", 0.2983, 0.6075, 0.5246], ["O", 0.6138, 0.2053, 0.6894], ["O", 0.6139, 0.3713, 0.5675], ["N", 0.8596, 0.8796, 0.4538], ["La", 0.6566, 0.8315, 0.8084], ["O", 0.8868, 0.1966, 0.6037], ["O", 0.4577, 0.391, 0.8998], ["Si", 0.7795, 0.6087, 0.7356], ["Si", 0.3617, 0.101, 0.6113], ["La", 0.9798, 0.7647, 0.5888], ["Si", 0.5635, 0.5055, 0.58], ["Si", 0.009, 0.2668, 0.5823], ["O", 0.7095, 0.6687, 0.693], ["O", 0.6127, 0.9189, 0.7355], ["O", 0.1244, 0.267, 0.7077], ["Si", 0.9118, 0.0639, 0.8064], ["O", 0.2115, 0.6919, 0.4681], ["O", 0.4115, 0.209, 0.581], ["O", 0.9518, 0.3825, 0.5576], ["O", 0.6418, 0.0736, 0.5591], ["N", 0.4034, 0.5341, 0.7728], ["O", 0.6122, 0.6121, 0.5467], ["La", 0.2405, 0.1711, 0.7747], ["Si", 0.988, 0.5112, 0.5349], ["La", 0.119, 0.813, 0.7959], ["Si", 0.7111, 0.4431, 0.8075], ["La", 0.6211, 0.139, 0.7666], ["O", 0.4147, 0.132, 0.726], ["O", 0.7968, 0.4424, 0.9613], ["O", 0.2084, 0.9648, 0.7144], ["O", 0.0098, 0.6738, 0.8496], ["N", 0.7545, 0.8179, 0.5513], ["N", 0.6698, 0.5151, 0.7593], ["Si", 0.1192, 0.1966, 0.6629], ["Si", 0.9098, 0.0552, 0.6243], ["N", 0.3934, 0.9863, 0.8903], ["La", 0.6427, 0.2012, 0.6164], ["N", 0.6016, 0.4479, 0.8442], ["N", 0.308, 0.4989, 0.9521], ["O", 0.7175, 0.6811, 0.4764], ["O", 0.1009, 0.5705, 0.5622], ["Si", 0.7429, 0.23, 0.8528], ["Si", 0.7378, 0.681, 0.5281], ["La", 0.2026, 0.0588, 0.5096], ["O", 0.4001, 0.3164, 0.6629], ["O", 0.3334, 0.7753, 0.777], ["N", 0.3792, 0.3131, 0.821], ["O", 0.0215, 0.0458, 0.4744], ["Si", 0.5015, 0.329, 0.8539], ["N", 0.1925, 0.8543, 0.6333], ["O", 0.9439, 0.9744, 0.5834], ["O", 0.5046, 0.699, 0.8318], ["Si", 0.3439, 0.3575, 0.9336], ["O", 0.8311, 0.1068, 0.8492], ["Si", 0.8879, 0.5969, 0.8611], ["O", 0.4756, 0.0376, 0.4836], ["O", 0.4959, 0.5602, 0.6956], ["O", 0.6423, 0.9396, 0.875], ["Si", 0.529, 0.0324, 0.8625], ["O", 0.7747, 0.6862, 0.8759], ["La", 0.5131, 0.2384, 0.5127], ["O", 0.9356, 0.7315, 0.6593], ["Si", 0.3862, 0.6614, 0.8036], ["Si", 0.0102, 0.6518, 0.6968], ["La", 0.4226, 0.9047, 0.7059], ["O", 0.6319, 0.6252, 0.9803], ["O", 0.4777, 0.0341, 0.636], ["O", 0.8663, 0.6002, 0.5398], ["O", 0.7982, 0.9783, 0.9576], ["O", 0.9549, 0.9306, 0.8237], ["O", 0.6251, 0.5473, 0.6258], ["Si", 0.3954, 0.8717, 0.9299], ["Si", 0.1313, 0.1917, 0.9274], ["O", 0.4453, 0.4703, 0.4847], ["Si", 0.3092, 0.4431, 0.8051], ["O", 0.0894, 0.1805, 0.5534], ["O", 0.1304, 0.5809, 0.6774], ["O", 0.5012, 0.3441, 0.7386], ["O", 0.9921, 0.7705, 0.9482], ["La", 0.1686, 0.6484, 0.9064], ["O", 0.4259, 0.2766, 0.9678], ["N", 0.2363, 0.282, 0.9086], ["O", 0.6204, 0.129, 0.9862], ["O", 0.3235, 0.9941, 0.5747], ["O", 0.8148, 0.0335, 0.7677], ["O", 0.0148, 0.1602, 0.7904], ["O", 0.0883, 0.3057, 0.6261], ["O", 0.7058, 0.1857, 0.4768], ["O", 0.2915, 0.2398, 0.4803], ["La", 0.8798, 0.8975, 0.8998], ["O", 0.0327, 0.504, 0.4857], ["O", 0.7958, 0.7352, 0.7631], ["O", 0.7943, 0.3056, 0.8933], ["N", 0.1372, 0.1267, 0.9791], ["O", 0.939, 0.4972, 0.8979], ["O", 0.1787, 0.8467, 0.8748], ["O", 0.1772, 0.4008, 0.7856], ["La", 0.979, 0.3699, 0.7615], ["O", 0.843, 0.5162, 0.8194], ["Si", 0.2346, 0.9852, 0.8714], ["La", 0.2679, 0.4705, 0.6426], ["La", 0.5628, 0.8766, 0.5833], ["Si", 0.5895, 0.6386, 0.6646], ["O", 0.3537, 0.8742, 0.4445], ["N", 0.2418, 0.1115, 0.6457], ["La", 0.5449, 0.5984, 0.899], ["Si", 0.2555, 0.8584, 0.5846], ["O", 0.0365, 0.7617, 0.7312], ["O", 0.5111, 0.0053, 0.8112], ["O", 0.4139, 0.5097, 0.5849], ["O", 0.5183, 0.8341, 0.9587], ["O", 0.1338, 0.6293, 0.9875], ["N", 0.5864, 0.1891, 0.8595], ["O", 0.5294, 0.7676, 0.6513], ["La", 0.8221, 0.8881, 0.7074], ["Si", 0.4734, 0.2478, 0.6994], ["N", 0.8654, 0.3647, 0.4463], ["Si", 0.1648, 0.9759, 0.6646], ["O", 0.2305, 0.0137, 0.8207], ["N", 0.7621, 0.2949, 0.8026], ["O", 0.3675, 0.7645, 0.5723]]}, "definitions": "The barrier for holes is the channel's valence edge less the insulator's, and that for electrons is the insulator's conduction edge less the channel's. By our own rule, the glass's valence edge passes over one filled level for every 20 anions, which in oxides usually puts it 0.2 to 0.7 eV under the highest, and with nitrogen can put it further. Its conduction edge passes over up to as many empty levels that are spread over fewer than ten atoms.", "run_times": ["r²SCAN and HSE06 on the channel's crystal in our DFT code (8 atoms): 26 s on 16 vCPUs (Intel Xeon).", "melt, quench and vibrations of the glass with PET-MAD, 6 runs (106 atoms): 914 to 2,128 s each on 4 vCPUs (AMD EPYC, Intel Xeon).", "r²SCAN relaxation of the glass in our DFT code, 6 runs (106 atoms): 327 to 614 s each on 16 vCPUs (AMD EPYC, Intel Xeon).", "levels of the glass in our DFT code, once with HSE06 and twice with dielectric-dependent PBE0, 6 runs (106 atoms): 244 to 851 s each on 16 vCPUs (AMD EPYC, Intel Xeon).", "melt and quench of the insulator on the channel with PET-MAD, 10 runs (221 atoms): 563 to 2,704 s each on 16 vCPUs (AMD EPYC, Intel Xeon).", "r²SCAN relaxation of the stack in our DFT code, 10 runs (221 atoms): 109 to 311 s each on 16 vCPUs (AMD EPYC, Intel Xeon)."]}